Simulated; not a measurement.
{"material": "amorphous SiO₂/largely crystalline HfO₂ with an oxide layer of 75% Mo and 25% In", "family": "dipole layers between amorphous silica and largely crystalline hafnia", "design": {"dopant": "Mo", "codopant": "In", "share": 25}, "added_cations_1e14_per_cm2": {"In": 1.81, "Mo": 5.44}, "method": "Learned potentials made this structure. NEP89 quenched the two films, and PET-MAD relaxed them, and then, with every mass set to 25 u, melted the middle of the stack at 5000 K, held it at 3200 K for 4.5 ps, cooled it to 1400 K in 9 ps and then to 100 K, and relaxed it. r²SCAN at 500 eV (PAW, Γ point, dipole correction) then relaxed it for up to 12 steps, towards 0.12 eV/Å. Atoms tagged 0 stayed where the potentials put them, and those tagged 2 moved as one body. The undoped stacks' and crystalline oxides' values were calculated beforehand in the DFT code, with the same PAW files. A threshold shift is the vacuum step of a blank, which is the same stack with a layer of HfO₂, less this stack's.", "check_against_measurements": "This method missed its check: for six elements, differences between mean shifts were 0.32 V off, where 0.25 was allowed and predicting no change gives 0.44. That supports a large change's direction, and not its size. The other quantities are unchecked. No measured shift was compared for In. No measured shift was compared for Mo.", "limits": "There is no silicon channel, gate metal or fixed charge, and the layer was put at the interface by hand. The potentials have no explicit long-range electrostatics. PET-MAD's energies favour large dipoles more than r²SCAN's do, so it probably exaggerates differences between layers. The slab's free faces can set its gap. The melt's height is fixed by an assumed volume for each oxide, which the added thickness mostly repeats.", "note": "This is one small glass. Its step scatters from glass to glass by 0.6 to 1.2 V, depending on the layer, so only the mean of many is a prediction. A state's shares are as the DFT code divides it among the atoms, and another division would give other shares.", "zero_of_the_shifts": "The blank only adds HfO₂ to HfO₂, which should shift nothing, yet its vacuum step lies 0.26 ± 0.05 V from that of the stack with no layer, for an unknown cause. So the zero of these shifts is unsure by about that much, and those from the blank were mostly more negative than the measured ones.", "threshold_shift_of_all_cells_V": {"mean": -0.289, "standard_error": 0.073, "cells": 125, "mean_from_the_stack_with_no_layer": -0.028}, "r2SCAN": {"vacuum_step_hafnia_less_silica_eV": -0.375, "slab_gap_eV": 1.283, "highest_filled_state_shares": {"O": 0.94, "Si": 0.0, "Hf": 0.05, "Mo": 0.0, "In": 0.0}, "lowest_empty_state_shares": {"O": 0.37, "Si": 0.02, "Hf": 0.0, "Mo": 0.6, "In": 0.01}, "threshold_shift_V": -1.251, "largest_force_left_eV_per_angstrom": 0.066, "dopants": {"In": {"effective_coordination_number": 4.7, "oxygen_bond_angstrom": 2.099, "share_of_its_oxygens_on_Si": 0.0, "share_of_its_oxygens_on_Hf": 0.8}, "Mo": {"effective_coordination_number": 4.34, "oxygen_bond_angstrom": 1.812, "share_of_its_oxygens_on_Si": 0.11, "share_of_its_oxygens_on_Hf": 0.56}}, "Si_O_Si_bridges": 46, "oxygens_on_one_Si": 4, "O_O_bonds": 0}, "structure_from_the_learned_potentials": {"cell_angstrom": [10.5, 10.5, 31.0], "elements": "O Si O O O O O O O O O O O Si Si Si O O Si Si O O O O Si Si O Si Si O Si O Si O O O O Si O Si Si O O O Si O O O O O Si O O O O O O O Si O Si O Si O O Si Si Si Si O O O O Hf O O O Hf O O O Hf O O Hf O O Hf Hf O O Hf O O O O Hf O O O O Hf Hf O Hf O Hf Hf O Hf O O O Hf O O Hf O O Hf O O O Hf Hf O Hf O O O O Hf Hf O O Hf O O O O O Hf O O O O O O O Mo O O In O O O O O Mo O Mo Mo O O O Mo O O O O Mo In O", "tags": "10011000111011110011001000001110011011000111110101101001111000011100110012112122211122112221111112212122222121121222112122112111221221122111222111111111111111111111111111111", "positions_angstrom": [[7.595, 9.047, 11.997], [8.002, 7.991, 6.363], [7.133, 3.147, 7.734], [7.995, 6.507, 9.795], [1.175, 6.408, 10.88], [8.863, 3.274, 5.826], [6.727, 7.056, 5.976], [1.797, 2.548, 8.813], [9.885, 7.486, 12.497], [4.342, 5.803, 13.276], [3.354, 7.828, 10.279], [3.029, 1.208, 6.899], [9.883, 10.126, 12.468], [6.259, 9.96, 12.034], [9.746, 3.395, 12.056], [3.066, 6.64, 13.978], [7.755, 9.486, 5.701], [6.931, 1.698, 5.477], [4.782, 5.04, 11.89], [2.494, 9.609, 13.802], [6.109, 5.636, 8.109], [7.339, 0.576, 7.837], [10.273, 3.39, 10.52], [2.779, 5.827, 8.715], [5.842, 5.8, 6.522], [6.678, 1.872, 8.604], [9.803, 2.257, 8.282], [6.895, 0.259, 6.279], [4.55, 8.794, 9.713], [10.336, 0.61, 16.336], [0.45, 6.232, 12.337], [10.271, 7.116, 8.494], [10.006, 3.238, 6.963], [1.938, 0.112, 12.643], [5.493, 3.55, 12.061], [5.298, 10.439, 6.281], [5.857, 5.787, 10.92], [6.732, 2.536, 11.7], [10.113, 4.796, 7.409], [2.876, 5.554, 7.115], [8.895, 7.682, 9.152], [6.984, 2.224, 10.13], [8.15, 3.107, 12.265], [5.198, 9.788, 10.838], [9.195, 8.802, 11.83], [0.043, 2.123, 12.771], [8.03, 8.326, 7.948], [3.404, 5.103, 11.038], [1.516, 6.285, 6.53], [5.53, 9.338, 13.346], [0.523, 0.711, 12.08], [4.183, 9.732, 8.446], [6.491, 1.044, 12.32], [0.881, 2.665, 6.314], [4.234, 6.1, 6.391], [9.391, 8.762, 10.233], [1.271, 9.412, 14.888], [3.054, 8.184, 13.327], [2.666, 6.323, 10.235], [3.01, 3.944, 6.921], [10.464, 6.344, 7.07], [6.355, 4.455, 5.707], [4.367, 0.51, 7.484], [10.07, 4.882, 12.559], [0.559, 0.934, 10.465], [6.397, 6.383, 9.522], [2.219, 2.569, 7.233], [7.271, 3.165, 6.121], [0.363, 2.261, 9.524], [5.755, 7.836, 9.286], [9.401, 7.14, 6.064], [5.075, 1.674, 8.387], [3.483, 6.651, 19.222], [9.13, 10.155, 25.095], [5.625, 9.838, 19.68], [3.884, 10.32, 21.55], [5.629, 8.691, 23.702], [9.21, 5.881, 21.402], [2.13, 0.914, 23.515], [2.13, 3.44, 23.703], [7.38, 0.948, 25.471], [2.43, 6.374, 17.554], [9.006, 1.95, 19.891], [0.929, 1.112, 19.569], [7.379, 7.573, 23.991], [3.878, 6.199, 25.463], [0.655, 5.519, 16.714], [5.679, 0.655, 21.396], [2.13, 10.156, 25.096], [3.881, 9.007, 25.523], [9.128, 0.909, 23.512], [7.404, 8.462, 20.223], [9.359, 3.306, 15.227], [9.062, 9.898, 19.7], [0.155, 2.026, 21.909], [7.356, 9.976, 21.629], [7.441, 3.348, 20.295], [3.88, 0.949, 25.466], [2.13, 8.689, 23.704], [0.192, 9.88, 21.674], [5.63, 6.165, 23.51], [1.916, 0.406, 21.342], [3.88, 2.324, 23.996], [9.13, 3.434, 23.707], [5.63, 4.908, 25.092], [7.377, 3.759, 25.522], [3.878, 7.575, 23.993], [0.439, 3.197, 20.234], [7.379, 9.007, 25.518], [2.1, 6.07, 20.999], [1.065, 6.806, 19.224], [0.381, 3.756, 25.522], [7.353, 4.83, 21.66], [5.631, 10.158, 25.095], [9.131, 8.686, 23.704], [0.377, 6.197, 25.472], [9.095, 0.63, 21.473], [3.86, 7.304, 21.837], [9.133, 6.158, 23.511], [9.89, 0.81, 18.364], [2.124, 6.163, 23.513], [3.88, 3.758, 25.521], [4.641, 2.412, 21.556], [0.226, 8.477, 20.006], [0.379, 7.569, 23.997], [9.163, 4.384, 19.998], [5.598, 5.91, 21.368], [8.989, 7.269, 19.908], [0.38, 9.006, 25.523], [7.379, 6.2, 25.463], [6.356, 1.606, 19.526], [2.129, 4.907, 25.095], [7.378, 2.321, 23.997], [2.447, 0.772, 17.088], [7.265, 9.25, 17.968], [0.38, 2.321, 23.996], [5.63, 3.441, 23.701], [5.886, 7.232, 19.899], [5.606, 8.454, 15.839], [7.409, 7.311, 21.914], [5.632, 0.915, 23.514], [9.13, 4.906, 25.095], [0.378, 0.946, 25.467], [7.934, 1.297, 17.452], [1.628, 3.033, 15.903], [5.229, 0.399, 16.93], [3.412, 4.614, 17.16], [0.429, 7.287, 21.747], [3.758, 4.864, 21.468], [5.462, 9.923, 15.076], [4.349, 2.561, 15.546], [1.611, 6.108, 13.447], [4.031, 8.489, 20.087], [8.569, 4.816, 17.334], [0.546, 4.794, 21.54], [3.633, 10.338, 14.747], [0.303, 9.4, 17.995], [5.581, 4.232, 19.896], [6.499, 0.308, 18.139], [3.814, 2.515, 18.622], [10.004, 4.155, 16.742], [1.528, 9.865, 16.683], [10.474, 2.954, 18.038], [2.551, 8.519, 17.184], [7.073, 0.288, 14.959], [3.784, 3.391, 20.213], [2.384, 2.413, 20.998], [3.09, 6.643, 15.563], [2.111, 9.25, 20.086], [7.403, 2.079, 21.882], [3.157, 2.909, 16.705], [8.732, 1.383, 15.36], [2.159, 4.355, 19.597]]}, "structure_after_r2SCAN": {"cell_angstrom": [10.5, 10.5, 31.0], "elements": "O Si O O O O O O O O O O O Si Si Si O O Si Si O O O O Si Si O Si Si O Si O Si O O O O Si O Si Si O O O Si O O O O O Si O O O O O O O Si O Si O Si O O Si Si Si Si O O O O Hf O O O Hf O O O Hf O O Hf O O Hf Hf O O Hf O O O O Hf O O O O Hf Hf O Hf O Hf Hf O Hf O O O Hf O O Hf O O Hf O O O Hf Hf O Hf O O O O Hf Hf O O Hf O O O O O Hf O O O O O O O Mo O O In O O O O O Mo O Mo Mo O O O Mo O O O O Mo In O", "tags": "10011000111011110011001000001110011011000111110101101001111000011100110012112122211122112221111112212122222121121222112122112111221221122111222111111111111111111111111111111", "positions_angstrom": [[7.61, 9.116, 11.975], [8.002, 7.991, 6.363], [7.133, 3.147, 7.734], [7.992, 6.512, 9.796], [1.176, 6.438, 10.875], [8.863, 3.274, 5.826], [6.727, 7.056, 5.976], [1.797, 2.548, 8.813], [9.87, 7.515, 12.479], [4.331, 5.918, 13.265], [3.366, 7.833, 10.272], [3.029, 1.208, 6.899], [9.915, 10.148, 12.444], [6.256, 9.998, 12.055], [9.746, 3.444, 12.039], [3.064, 6.775, 13.988], [7.755, 9.486, 5.701], [6.931, 1.698, 5.477], [4.77, 5.099, 11.91], [2.516, 9.744, 13.842], [6.109, 5.636, 8.109], [7.339, 0.576, 7.837], [10.277, 3.428, 10.504], [2.779, 5.827, 8.715], [5.842, 5.8, 6.522], [6.678, 1.872, 8.604], [9.803, 2.257, 8.282], [6.895, 0.259, 6.279], [4.559, 8.808, 9.722], [10.334, 0.796, 16.379], [0.458, 6.283, 12.338], [10.271, 7.116, 8.494], [10.006, 3.238, 6.963], [1.955, 0.226, 12.66], [5.489, 3.606, 12.078], [5.298, 10.439, 6.281], [5.837, 5.821, 10.912], [6.719, 2.584, 11.697], [10.113, 4.796, 7.409], [2.876, 5.554, 7.115], [8.895, 7.682, 9.152], [6.965, 2.248, 10.127], [8.144, 3.17, 12.229], [5.19, 9.793, 10.861], [9.203, 8.842, 11.814], [0.017, 2.169, 12.763], [8.03, 8.326, 7.948], [3.395, 5.124, 11.052], [1.516, 6.285, 6.53], [5.592, 9.375, 13.392], [0.529, 0.762, 12.086], [4.183, 9.732, 8.446], [6.467, 1.094, 12.315], [0.881, 2.665, 6.314], [4.234, 6.1, 6.391], [9.391, 8.781, 10.213], [1.291, 9.577, 14.923], [3.043, 8.315, 13.327], [2.666, 6.336, 10.234], [3.01, 3.944, 6.921], [10.464, 6.344, 7.07], [6.355, 4.455, 5.707], [4.367, 0.51, 7.484], [10.102, 4.917, 12.555], [0.555, 0.97, 10.469], [6.393, 6.399, 9.518], [2.219, 2.569, 7.233], [7.271, 3.165, 6.121], [0.362, 2.283, 9.524], [5.766, 7.857, 9.276], [9.401, 7.14, 6.064], [5.075, 1.674, 8.387], [3.462, 6.87, 19.266], [9.083, 10.39, 25.143], [5.565, 10.079, 19.718], [3.841, 10.568, 21.595], [5.582, 8.927, 23.75], [9.162, 6.11, 21.458], [2.083, 1.15, 23.563], [2.084, 3.675, 23.752], [7.333, 1.184, 25.519], [2.42, 6.592, 17.606], [8.978, 2.178, 19.934], [0.908, 1.351, 19.611], [7.332, 7.808, 24.04], [3.831, 6.434, 25.511], [0.67, 5.728, 16.743], [5.636, 0.893, 21.443], [2.083, 10.392, 25.145], [3.834, 9.242, 25.571], [9.081, 1.144, 23.56], [7.37, 8.688, 20.268], [9.379, 3.478, 15.27], [9.037, 10.133, 19.744], [0.119, 2.252, 21.952], [7.31, 10.207, 21.663], [7.398, 3.575, 20.338], [3.833, 1.184, 25.515], [2.083, 8.925, 23.752], [0.148, 10.116, 21.72], [5.584, 6.401, 23.558], [1.872, 0.648, 21.408], [3.833, 2.559, 24.044], [9.083, 3.67, 23.755], [5.583, 5.144, 25.14], [7.33, 3.994, 25.57], [3.831, 7.81, 24.042], [0.402, 3.436, 20.287], [7.332, 9.242, 25.567], [2.051, 6.306, 21.059], [1.043, 7.036, 19.276], [0.334, 3.991, 25.57], [7.305, 5.053, 21.704], [5.584, 10.393, 25.143], [9.084, 8.921, 23.752], [0.33, 6.432, 25.52], [9.049, 0.862, 21.528], [3.814, 7.537, 21.876], [9.086, 6.394, 23.559], [9.877, 1.03, 18.421], [2.077, 6.398, 23.561], [3.833, 3.994, 25.57], [4.63, 2.655, 21.592], [0.194, 8.71, 20.057], [0.332, 7.805, 24.045], [9.121, 4.617, 20.049], [5.557, 6.14, 21.414], [8.956, 7.5, 19.971], [0.333, 9.241, 25.571], [7.332, 6.435, 25.511], [6.335, 1.824, 19.551], [2.082, 5.142, 25.143], [7.332, 2.557, 24.045], [2.459, 0.962, 17.067], [7.22, 9.436, 18.051], [0.333, 2.556, 24.044], [5.583, 3.676, 23.749], [5.854, 7.46, 19.946], [5.643, 8.592, 15.905], [7.362, 7.533, 21.956], [5.585, 1.15, 23.563], [9.083, 5.142, 25.144], [0.331, 1.182, 25.515], [7.916, 1.477, 17.474], [1.631, 3.26, 15.997], [5.253, 0.57, 16.911], [3.442, 4.854, 17.205], [0.389, 7.518, 21.794], [3.704, 5.091, 21.515], [5.506, 10.044, 15.11], [4.347, 2.793, 15.597], [1.618, 6.215, 13.448], [3.984, 8.72, 20.128], [8.583, 5.066, 17.327], [0.508, 5.026, 21.592], [3.692, 10.481, 14.722], [0.297, 9.624, 18.052], [5.533, 4.468, 19.937], [6.475, 0.507, 18.184], [3.76, 2.733, 18.67], [10.011, 4.369, 16.766], [1.515, 10.063, 16.723], [10.43, 3.188, 18.085], [2.536, 8.711, 17.23], [7.113, 0.408, 14.968], [3.744, 3.632, 20.268], [2.359, 2.651, 21.064], [3.084, 6.827, 15.569], [2.072, 9.484, 20.149], [7.364, 2.311, 21.924], [3.176, 3.146, 16.773], [8.718, 1.566, 15.422], [2.118, 4.586, 19.629]]}, "run_times": ["melt and quench of 2 cells with the learned potential PET-MAD, 64 runs (173 atoms): 3,303 to 6,552 s each on 4 vCPUs (AMD EPYC).", "r²SCAN relaxation, 128 runs (173 atoms): 122 to 1,024 s each on 16 vCPUs (AMD EPYC, Intel Xeon).", "HSE06 single point, 3 runs (173 atoms): 577 to 1,211 s each on 16 vCPUs (AMD EPYC, Intel Xeon)."]}